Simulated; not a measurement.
{"formula": "C24H32CuN4O6", "space_group": "P-1", "property": "effective masses", "method": {"name": "r²SCAN+rVV10 without spin–orbit coupling or phonons, as the bare bands' conductivity masses, averaged over each edge's carriers at 300 K", "program": "The DFT code and BoltzTraP2 26.3.1", "known_error": "We have no test on magnets or on bands as narrow as its electrons' and holes', whose masses depend strongly on the functional, and whose real carriers often hop as small polarons."}, "notes": ["A carrier's mass is the harmonic mean over directions.", "The distance to the next band is the least at one k-point, among the states within 0.1 eV of the edge.", "A density-of-states mass is that of one band with both spins which would hold as many carriers.", "The moments are held in their order, which a real crystal may have lost at 300 K. Another order, even of nearly the same energy, can halve or double a heavy mass.", "Values are capped at 50 mₑ. A heavier mass is only rough, and the interpolation's noise can make it far too light.", "Coordinates of k are in the reciprocal axes of the conventional cell.", "The remaining notes are on the crystal's structure and ground state.", "r²SCAN binds monovalent Cu in oxides too weakly against divalent Cu and the metal, by about 0.1 eV for each Cu atom in our test against measurement. So it makes Cu₂O unstable against CuO and Cu, though the real one is stable.", "Without a U, the gap in r²SCAN+rVV10 of a compound with moments on an open d shell can be several times too narrow.", "r²SCAN+rVV10 can choose the wrong magnetic order, or give one to a crystal that really has none."], "caution": "Some of these results are doubtful; see the notes after them.", "structure": {"cell": {"a": 6.704, "b": 8.859, "c": 10.928, "alpha": 76.66, "beta": 75.77, "gamma": 71.54}, "sites": [["N", "2i", 0.0175, 0.7699, 0.0504], ["N", "2i", 0.1687, 0.5103, 0.112], ["H", "2i", 0.0103, 0.7174, 0.3305], ["H", "2i", 0.091, 0.745, 0.4628], ["H", "2i", 0.0723, 0.939, 0.573], ["H", "2i", 0.0861, 0.6946, 0.7356], ["H", "2i", 0.1493, 0.4143, 0.3912], ["H", "2i", 0.2292, 0.4414, 0.5247], ["H", "2i", 0.2795, 0.3996, 0.1291], ["H", "2i", 0.2983, 0.1152, 0.4531], ["H", "2i", 0.3285, 0.864, 0.6165], ["H", "2i", 0.296, 0.1277, 0.2019], ["H", "2i", 0.3538, 0.6699, 0.002], ["H", "2i", 0.3629, 0.134, 0.5948], ["H", "2i", 0.3474, 0.7082, 0.253], ["H", "2i", 0.4413, 0.1105, 0.8795], ["H", "2i", 0.4828, 0.5802, 0.6766], ["H", "2i", 0.5305, 0.1368, 0.19], ["Cu", "1a", 0, 0, 0], ["C", "2i", 0.0442, 0.2707, 0.5681], ["C", "2i", 0.0475, 0.4649, 0.8408], ["C", "2i", 0.0739, 0.9708, 0.7586], ["C", "2i", 0.0951, 0.4256, 0.4928], ["C", "2i", 0.143, 0.3004, 0.8807], ["C", "2i", 0.1646, 0.5694, 0.7669], ["C", "2i", 0.1811, 0.963, 0.6208], ["C", "2i", 0.1988, 0.6527, 0.0482], ["C", "2i", 0.235, 0.122, 0.5547], ["C", "2i", 0.3638, 0.2362, 0.8487], ["C", "2i", 0.3839, 0.504, 0.7345], ["C", "2i", 0.4813, 0.34, 0.7748], ["O", "2i", 0.1233, 0.0052, 0.2062], ["O", "2i", 0.1966, 0.9582, 0.8366], ["O", "2i", 0.3809, 0.2016, 0.196]], "relaxed_in": "r²SCAN+rVV10", "starting_structure": "a measured one from the Crystallography Open Database"}, "values": {"electron_mass_mₑ": 47, "electron_masses_by_direction_mₑ": {"at 8° from [1−1−1]": 30, "at 2° from [1−11]": 33, "at 24° from [110]": "over 50"}, "electron_density_of_states_mass_mₑ": 8.9, "effective_density_of_conduction_states_at_300_K_per_cm3": 6.6e+20, "conduction_bottom_at": "zone-boundary point k = (0.5, 0, 0)", "distance_to_the_next_conduction_band_of_its_spin_eV": 1.57, "distance_to_the_conduction_bottom_of_the_other_spin_eV": 1.58, "hole_mass_mₑ": 22, "hole_masses_by_direction_mₑ": {"at 10° from [1−10]": 14, "at 13° from c": 16, "at 23° from [110]": "over 50"}, "hole_density_of_states_mass_mₑ": 7.4, "effective_density_of_valence_states_at_300_K_per_cm3": 5e+20, "valence_top_at": "zone-boundary point k = (0, 0, 0.5)", "distance_to_the_next_valence_band_of_its_spin_eV": 0.48, "distance_to_the_valence_top_of_the_other_spin_eV": 0.38}, "ground_state": {"method": "r²SCAN+rVV10", "program": "dft", "energy_above_hull_meV_per_atom": 126, "magnetic_order": "ferromagnetic", "kind_of_order_is_decided_in_this_method": false}, "notes_on_the_results": {"notes": ["Electrons, whose edge lies at the zone-boundary point k = (0.5, 0, 0): 30.3 mₑ at 8° from [1−1−1], 33.1 at 2° from [1−11] and 940 at 24° from [110], with a harmonic mean of 46.7. Their density-of-states mass, that of one band with both spins which would hold as many carriers as all their valleys do, is 8.86 mₑ. At the edge's own wavevector, the next band of its spin lies 1.78 eV higher. Among the states within 0.1 eV of the edge, that vertical distance falls to about 1.57 eV. The other spin's edge lies about 1.58 eV higher.", "Holes, whose edge lies at the zone-boundary point k = (0, 0, 0.5): 13.8 mₑ at 10° from [1−10], 16.1 at 13° from c and 230 at 23° from [110], with a harmonic mean of 21.6. Their density-of-states mass, that of one band with both spins which would hold as many carriers as all their valleys do, is 7.36 mₑ. At the edge's own wavevector, the next band of its spin lies 0.54 eV lower. Among the states within 0.1 eV of the edge, that vertical distance falls to about 0.48 eV. The other spin's edge lies about 0.38 eV lower.", "HSE06 puts the conduction bottom at zone-boundary point k = (0, 0.5, 0), so the electrons' masses may differ from these.", "HSE06 puts the valence top at zone-boundary point k = (0, 0.5, 0), so the holes' masses may differ from these.", "The gap of these bands, 1.88 eV, is well under HSE06's, 3.91, but HSE06 can overstate the gaps of such compounds, so either may be the nearer.", "The remaining notes are on the crystal's structure and ground state.", "Its volume ends 6% smaller than in the measured structure from which it began. The calculation leaves out thermal and zero-point expansion.", "The magnetic order is undecided, since the lowest states are too close to rank with confidence."]}, "run_times": {"this_property": ["r²SCAN+rVV10 single point with band energies, 4 runs (67 atoms, 96 k-points, spin-polarised): from 64 s (bands at 46 k-points) to 2.5 min (bands at 320 k-points) on 16 vCPUs (AMD EPYC), summing to 7.3 min.", "BoltzTraP2, band interpolation and Boltzmann transport (67 atoms, 4 bands, 154 irreducible k-points): 2 s on 4 vCPUs (Intel Xeon).", "Together these used 2.0 vCPU-hours."]}}